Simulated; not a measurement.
{"formula": "Y3MnB7", "space_group": "Cmcm", "property": "surface energy and work function", "of": {"face": "(0 1 0)", "terminations": ["2 B, with 2 Y at 0.40 Å beneath it as cut", "2 B, with Y at 0.25 Å beneath it as cut"]}, "method": {"name": "r²SCAN on a slab", "program": "dft", "known_error": "In our r²SCAN tests on four faces of Fe and Ni, work functions were 0.25 to 1.0 eV too low, and Fe's mean surface energy matched measurement; other magnets' are untested."}, "notes": ["The slab was started in the crystal's magnetic order, and no other was tried at the face.", "The surface stress is rough: in our test on one face of a metal, it went from 0.8 to 1.9 N/m with the mesh and the thickness.", "The moments are sizes, for each element's outermost atoms, however deep those lie. Each is within a sphere whose radius is about 0.4 of its atom's shortest bond, so a change in that bond at the face changes the value by that alone.", "The cut breaks 31.3 Y–B (2.63 to 2.72 Å), 18.8 Y–Y (3.43 to 3.63 Å), 6.3 B–B (1.89 Å) and 3.1 Y–Mn (2.98 Å) bonds per nm², for the two new faces together.", "The slab's two sides differ, so its energy and stress are their means, and any pair of numbers is in the order of the terminations.", "The slab is bare and stoichiometric. A learned potential (PET-OMat) chose its cut and starting positions, from which r²SCAN relaxed it, with its middle held. A reconstruction may have been missed, and no other thickness was tried.", "The remaining notes are on the crystal's structure and ground state.", "r²SCAN can give a metal moments that are too large, or that the real one lacks, and can choose the wrong order."], "structure": {"cell": {"a": 3.418, "b": 15.795, "c": 9.349}, "sites": [["Y", "4c", 0, 0.2432, 0.25], ["Y", "8f", 0, 0.1054, 0.5604], ["Mn", "4c", 0, 0.0542, 0.25], ["B", "4c", 0, 0.4598, 0.25], ["B", "8f", 0, 0.2725, 0.5336], ["B", "8f", 0, 0.3694, 0.6522], ["B", "8f", 0, 0.4785, 0.5978]], "relaxed_in": "r²SCAN", "starting_structure": "a calculated one from the Materials Project", "slab": {"atoms": 44, "thickness_A": 15.8, "surface_cell": {"a": 3.42, "b": 9.35, "gamma": 90.0}}}, "values": {"mean_surface_energy_J_per_m2": 1.85, "work_function_eV": [3.62, 3.13], "mean_tensile_surface_stress_averaged_over_directions_N_per_m": 3.4, "outer_atoms_move_out_from_slab_middle_A": [{"B": -0.2}, {"B": -0.19}], "moment_within_spheres_of_topmost_atoms_μB": [{"Mn": 1.87}, {"Mn": 1.5}], "their_moment_within_spheres_in_the_crystal_μB": [{"Mn": 1.68}, {"Mn": 1.68}]}, "ground_state": {"method": "r²SCAN", "program": "dft", "energy_above_hull_meV_per_atom": 0, "magnetic_order": "antiferromagnetic"}, "run_times": {"this_property": ["The learned potential PET-OMat, first guess at the structure, which DFT may not use (44 atoms): 14 s on 4 vCPUs (AMD EPYC).", "The learned potential PET-OMat, screening and relaxations of candidate slabs, 5 runs: from 8 s (at most 96 atoms) to 6.9 min (at most 200 atoms, 8 faces) on 16 vCPUs (AMD EPYC), summing to 14 min.", "r²SCAN relaxation in a fixed cell, 3 runs (spin-polarised, cell with vacuum): from 2.1 min (44 atoms, 44 k-points, 7 steps) to 7.8 min (88 atoms, 33 k-points, 6 steps) on 16 vCPUs (AMD EPYC), summing to 17 min.", "r²SCAN single point, 6 runs (spin-polarised): from 1.8 min (44 atoms, 448 k-points) to 11 min (88 atoms, 64 k-points, cell with vacuum) on 16 vCPUs (AMD EPYC), summing to 30 min.", "Together these used 16 vCPU-hours.", "These runs were for 3 cuts of its faces together."]}}